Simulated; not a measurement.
{"formula": "C10H12ClNO", "space_group": "P-1", "property": "Bader charges", "method": {"name": "r²SCAN+rVV10, with Bader's analysis of the density", "program": "our DFT code", "known_error": "In our tests on over 100 crystals, our DFT code's and VASP's mean charges of an element differed by 0.01 e in the median, and by about 0.3 e at most, in perchlorates, where our DFT code's match a calculation with all the electrons."}, "notes": ["Sites are numbered by element in the order of the structure's list, and are given only where an element's atoms differ by 0.05 e or more.", "A Bader charge is not an oxidation state: in a salt it's usually smaller, and in an alloy it also counts how the atoms share the space.", "Our own script averages the atoms' charges, and gives any maximum of the density on a bond between two like atoms of a non-metal or metalloid to those atoms.", "The remaining notes are on the crystal's structure and ground state.", "In a crystal of molecules, the gap in r²SCAN+rVV10 was typically 35 to 45% narrower than by G₀W₀ in our tests."], "structure": {"cell": {"a": 4.671, "b": 9.923, "c": 10.802, "alpha": 68.63, "beta": 87.86, "gamma": 80.13}, "sites": [["C", "2i", 0.0044, 0.0883, 0.1316], ["C", "2i", 0.0367, 0.6721, 0.5336], ["C", "2i", 0.0372, 0.9061, 0.3514], ["C", "2i", 0.142, 0.9541, 0.2222], ["C", "2i", 0.1997, 1.0107, 0.6132], ["C", "2i", 0.2317, 0.5453, 0.6367], ["C", "2i", 0.2324, 0.8264, 0.8346], ["C", "2i", 0.3342, 0.8788, 0.7056], ["C", "2i", 0.3719, 0.6805, 0.9317], ["C", "2i", 0.3923, 0.8633, 0.1831], ["H", "2i", 0.0847, 0.1268, 0.031], ["H", "2i", 0.2377, 0.597, 0.9424], ["H", "2i", 0.2735, 0.0495, 0.5122], ["H", "2i", 0.3272, 0.466, 0.5921], ["H", "2i", 0.3999, 0.7579, 0.4599], ["H", "2i", 0.3653, 0.7482, 0.2184], ["H", "2i", 0.4054, 0.5817, 0.6739], ["H", "2i", 0.4103, 0.9023, 0.0753], ["H", "2i", 0.4017, 0.1331, 0.7742], ["H", "2i", 0.5843, 0.6443, 0.8981], ["H", "2i", 0.5203, 0.8149, 0.6777], ["H", "2i", 0.5984, 0.3167, -0.0304], ["O", "2i", 0.2277, 0.3237, 0.4718], ["N", "2i", 0.1789, 0.7738, 0.4488], ["Cl", "2i", 0.028, 0.4509, 0.7742]], "relaxed_in": "r²SCAN+rVV10", "starting_structure": "a measured one from the Crystallography Open Database"}, "values": {"mean_charges_e": {"C": 0.18, "H": 0.09, "O": -1.26, "N": -1.35, "Cl": -0.28}, "charges_of_unlike_sites_e": {"C1": -0.04, "C2": 1.56, "C3": 0.34, "C4": 0.01, "C5": -0.03, "C6": 0.07, "C7": -0.01, "C8": -0.04, "C9": -0.02, "C10": -0.02, "H1": 0.04, "H2": 0.03, "H3": 0.06, "H4": 0.11, "H5": 0.51, "H6": 0.03, "H7": 0.13, "H8": 0.02, "H9": 0.05, "H10": 0.02, "H11": 0.05, "H12": 0.03}, "mean_basin_volumes_Å3": {"C": 9.6, "H": 6.1, "O": 16.0, "N": 13.3, "Cl": 31.2}}, "ground_state": {"method": "r²SCAN+rVV10", "program": "our DFT code", "energy_above_hull_meV_per_atom": 180, "magnetic_order": "none"}, "notes_on_the_results": {"notes": ["The remaining notes are on the crystal's structure and ground state.", "Its volume ends 10% smaller than in the measured structure from which it began. The calculation leaves out thermal and zero-point expansion."]}, "run_times": {"this_property": ["Our DFT code, r²SCAN+rVV10 single point with Bader charges (50 atoms, 96 k-points): 33 s on 16 vCPUs (AMD EPYC)."]}}